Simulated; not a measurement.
{"formula": "BiSb3Te6", "space_group": "R3m", "property": "relaxed structure and formation energy", "method": {"name": "r²SCAN+rVV10", "program": "dft", "known_error": "On layered crystals in our tests, it missed measured formation enthalpies by 0.08 eV per atom and volumes by 1.9% on average. Its competing phases and elements may have used one too. Put on one zero, their energies agreed within 0.13 meV per atom in nine of ten, but about one magnetic run in fifty ended in another state."}, "notes": ["The values with spin–orbit coupling rest on a further run, with no atom moved. All the others leave it out. In our tests on four compounds of Pb, formation energies lay 0.12 eV per atom below measured enthalpies on average without the coupling, and 0.03 below with it.", "The hull is built from a list of measured and predicted phases of these elements, in the same method. Most of those were relaxed by a learned potential and then loosely by DFT, which in a few left the potential's cell as it was.", "Without spin–orbit coupling, which lowers free atoms of Tl, Pb, Bi and Po, the cohesive energy is too high.", "A label such as Sb1 counts that element's sites, in the structure's order.", "The formation energy is relative to rhombohedral Bi, rhombohedral Sb and trigonal Te.", "Its two gaps alone don't show whether spin–orbit coupling has inverted the bands.", "Without spin–orbit coupling, the gap in r²SCAN+rVV10 of a compound of Pb, Bi or Po can be far wider than the real one, as it is in PbTe and Bi₂Te₃.", "With spin–orbit coupling a gap in r²SCAN+rVV10 is usually too narrow, unless the bands are inverted, so it needn't be nearer the real one than the gap without."], "caution": "Some of these results are doubtful; see the notes after them.", "values": {"formation_energy_eV_per_atom": -0.166, "energy_above_hull_meV_per_atom": 0, "cohesive_energy_eV_per_atom": 2.76, "band_gap_eV": 0.39, "gap_is_direct": true, "least_direct_gap_eV": 0.39, "density_g_per_cm3": 6.66, "volume_Å3_per_atom": 33.4, "magnetic_order": "none", "formation_energy_with_spin_orbit_eV_per_atom": -0.14, "band_gap_with_spin_orbit_eV": 0.07, "least_direct_gap_with_spin_orbit_eV": 0.16, "dimensions_of_bonding": 2, "is_polar": true, "nearest_neighbours_Å": {"Sb–Te": 3.0, "Bi–Te": 3.05}, "neighbours": {"Bi": "6 Te (3 at 3.05 and 3 at 3.24 Å) [BiTe₆ octahedron, angles 83 to 93°]", "Sb1, Sb2 and Sb3": "6 Te at 3.00 to 3.17 Å [SbTe₆ octahedron, angles 86 to 92°]", "Te1, Te3 and Te6": "3 Sb at 3.00 to 3.01 Å", "Te2": "3 Sb at 3.17 Å and 3 Bi at 3.24 Å", "Te4": "3 Bi at 3.05 Å", "Te5": "6 Sb at 3.17 Å"}, "lowest_mixture_of_other_formulas": null, "energy_above_that_mixture_meV_per_atom": null}, "measured": ["Measured on Bi(SbTe2)3 (alloy, R-3m): band gap 0.17 eV (FTIR absorption edge)."], "structure": {"cell": {"a": 4.31, "c": 62.267}, "sites": [["Bi", "3a", 0, 0, 0], ["Sb", "3a", 0, 0, 0.1034], ["Sb", "3a", 0, 0, 0.4999], ["Sb", "3a", 0, 0, 0.6017], ["Te", "3a", 0, 0, 0.1937], ["Te", "3a", 0, 0, 0.2999], ["Te", "3a", 0, 0, 0.4097], ["Te", "3a", 0, 0, 0.6949], ["Te", "3a", 0, 0, 0.8017], ["Te", "3a", 0, 0, 0.9081]], "relaxed_in": "r²SCAN+rVV10", "before_relaxation": {"source": "a calculated one from the Materials Project", "space_group": "R3m", "cell": {"a": 4.364, "c": 61.733}, "sites": [["Bi", "3a", 0, 0, 0], ["Sb", "3a", 0, 0, 0.1019], ["Sb", "3a", 0, 0, 0.4998], ["Sb", "3a", 0, 0, 0.6014], ["Te", "3a", 0, 0, 0.1941], ["Te", "3a", 0, 0, 0.2998], ["Te", "3a", 0, 0, 0.4076], ["Te", "3a", 0, 0, 0.6953], ["Te", "3a", 0, 0, 0.8009], ["Te", "3a", 0, 0, 0.9073]]}}, "notes_on_the_results": {"notes": ["DFT reaches this structure both by itself and after a learned potential has taken the relaxation's first steps. No distortion of lower symmetry was looked for, except any that an order of spins or orbitals brings, so the crystal may be unstable against one.", "With a gap as narrow as this crystal's, r²SCAN+rVV10 can put the wrong valley lowest, as it does in Ge.", "Through its 6 Te, Bi shares edges with 6 Bi and 3 Sb, and corners with 3 Sb. Through their 6 Te, Sb1 and Sb2 each share edges with 9 Sb, and corners with 3 Sb (Sb–Te–Sb 180°). Through its 6 Te, Sb3 shares edges with 3 Bi and 6 Sb, and corners with 3 Bi.", "The strongest bonds, judged by their lengths, form layers, and the shortest contact between those is Te–Te at 3.88 Å.", "Another structure of this formula, one from the Materials Project in space group Cm, lies 1 meV per atom below the crystal, which counts as a tie, and has nearly the same volume.", "No moments survive from a start with parallel spins.", "The band gap is direct, at Γ."]}, "run_times": {"relaxation_and_ground_state": ["r²SCAN+rVV10 single point, 5 runs (10 atoms, 49 k-points): from 9 s (light settings) to 51 s (spin-polarised) on 4 vCPUs, summing to 2.0 min.", "r²SCAN+rVV10 relaxation, 4 runs (10 atoms): from 28 s (64 k-points, 7 steps) to 65 s (169 k-points, 4 steps) on 4 vCPUs (Intel Xeon), summing to 2.8 min.", "r²SCAN+rVV10 single point with band energies (10 atoms, 100 k-points, bands at 48 k-points): 8 s on 16 vCPUs (AMD EPYC).", "r²SCAN+rVV10 single point with band energies, 2 runs (10 atoms, 100 k-points, bands at 3 k-points): 8 to 11 s each on 4 vCPUs.", "r²SCAN+rVV10+SOC single point with band energies (10 atoms, 49 k-points, bands at 9 k-points): 60 s on 4 vCPUs (Intel Xeon Platinum 8375C).", "r²SCAN+rVV10+SOC single point with band energies (10 atoms, 49 k-points, with a search for the band edges over many further k-points): 8 s on one H100 GPU.", "Together these used 26 vCPU-minutes and 8 s of an H100."]}}